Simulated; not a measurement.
{"series": "Fluorite oxides with 1 Sr on cation sites and 1 anion vacancy, in a cell of 32 formula units, as a (111) film at -2% strain", "what_changes": "the host", "about": "These values are gathered from the members' own records, and the series may have further members that aren't given here. A pair of members is compared in the methods that have both. The methods disagree on it if two put it in opposite orders, each by more than any stated margin, and it's otherwise too close to tell if one is within that margin. Signs are counted likewise. A percentage is null where the mean size is within the margin. Agreement between methods doesn't show that they're right.", "quantities": [{"quantity": "the tetragonal (P4₂/nmc) phase's energy over that of the polar phase in the film's named orientation, in meV per formula unit"}, {"quantity": "the best-oriented polar phase's energy over that of the polar phase in the film's named orientation, in meV per formula unit"}, {"quantity": "the polar phase's gap, in eV", "methods_and_checks": ["DFT, from structures that the learned potential PET-MAD proposed. Each semilocal functional has its own relaxations, and any other method is a single point on those of r²SCAN+rVV10. A film is a bulk cell, strained from its own composition's stress-free polar phase. The gap counts a defect's level. The nearest checks against measurements follow. The HSE06 gap, against a film of Hf0.5Zr0.5O2: 6% too high on 1 value (mark 10%). This met our marks."], "members": [{"member": "Hf0.5Zr0.5O2"}, {"member": "HfO2"}, {"member": "ZrO2"}], "agreement": {"margin": 0.03, "all methods": {"on_each_member's_sign": {"agree": 3, "disagree": 0}, "on_each_pair's_order": {"agree": 3, "disagree": 0}}}}, {"quantity": "the barrier to uniform reversal by the tetragonal structure, in meV per formula unit"}, {"quantity": "the barrier to uniform reversal across the cation planes, in meV per formula unit"}, {"quantity": "the barrier on the lowest free path found, in meV per formula unit"}, {"quantity": "the polarisation that reverses by the tetragonal structure, in μC/cm²", "methods_and_checks": ["DFT, from structures that the learned potential PET-MAD proposed. Each semilocal functional has its own relaxations, and any other method is a single point on those of r²SCAN+rVV10. A film is a bulk cell, strained from its own composition's stress-free polar phase. The nearest checks against measurements follow, for r²SCAN+rVV10. The polarisation by the tetragonal route, against spontaneous ones inferred from Y-doped HfO2 films: 12% off on 3 values (mark 20%). This met our marks. That polarisation, against √3 times the remanent one of (111) HfO2 films with Ce, Y or Zr: 2.1 times as large on 5 values (mark 20%); the changes are 46% off; 2 of 2 go the right way. This missed our marks. A remanent value counts only the part of a film that is polar and switches."], "members": [{"member": "Hf0.5Zr0.5O2"}, {"member": "HfO2"}, {"member": "ZrO2", "note": "Its own record lists a doubt. In LDA, the reversed state of the route by the tetragonal structure relaxed to a structure nearer to the tetragonal phase."}], "agreement": {"margin": 0.3, "all methods": {"on_each_member's_sign": {"agree": 3, "disagree": 0}, "on_each_pair's_order": {"agree": 2, "disagree": 0, "too_close_to_tell": 1}}}}, {"quantity": "the polarisation that reverses across the cation planes, in μC/cm²", "methods_and_checks": ["DFT, from structures that the learned potential PET-MAD proposed. Each semilocal functional has its own relaxations, and any other method is a single point on those of r²SCAN+rVV10. A film is a bulk cell, strained from its own composition's stress-free polar phase. The nearest checks against measurements follow, for r²SCAN+rVV10. The polarisation by the tetragonal route, against spontaneous ones inferred from Y-doped HfO2 films: 12% off on 3 values (mark 20%). This met our marks. That polarisation, against √3 times the remanent one of (111) HfO2 films with Ce, Y or Zr: 2.1 times as large on 5 values (mark 20%); the changes are 46% off; 2 of 2 go the right way. This missed our marks. A remanent value counts only the part of a film that is polar and switches."], "members": [{"member": "Hf0.5Zr0.5O2"}, {"member": "HfO2"}, {"member": "ZrO2"}], "agreement": {"margin": 0.3, "all methods": {"on_each_member's_sign": {"agree": 3, "disagree": 0}, "on_each_pair's_order": {"agree": 3, "disagree": 0}}}}]}